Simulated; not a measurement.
{"formula": "Ba3Sc2O6", "space_group": "I4/mmm", "property": "refractive index and optical absorption", "method": {"name": "r²SCAN by independent particles, moved to HSE06's gap, without excitons, local fields, phonons or spin–orbit coupling", "program": "dft", "known_error": "In our tests on 54 crystals with direct gaps over 1.2 eV, it missed the refractive index measured below the gap by 3% on average, while Abbe numbers were about a quarter too high, and absorption near the edge was often only half the measured."}, "notes": ["The onsets share the error of HSE06's gap. In our tests on 150 semiconductors to which it gave 1 to 4 eV, HSE06 missed the measured gap by 0.3 eV on average, and was up to about 1 eV too narrow in ionic ones.", "Coordinates of k are in the reciprocal axes of the conventional cell.", "The remaining notes are on the crystal's structure and ground state.", "The gap in r²SCAN is typically 20 to 30% too narrow, by our tests."], "structure": {"cell": {"a": 4.15, "c": 21.412}, "sites": [["Ba", "2a", 0, 0, 0], ["Ba", "4e", 0, 0, 0.1817], ["Sc", "4e", 0, 0, 0.3971], ["O", "4e", 0, 0, 0.3058], ["O", "8g", 0, 0.5, 0.0856]], "relaxed_in": "r²SCAN", "starting_structure": "a calculated one, made by putting other elements into a structure from the Materials Project or the Crystallography Open Database and relaxing it with the learned potential PET-OMat"}, "values": {"refractive_index_at_long_wavelengths": 1.95, "electronic_permittivity": 3.82, "refractive_index_at_589_nm": 1.99, "refractive_index_at_589_nm_by_polarisation": {"across c": 1.97, "along c": 2.03}, "birefringence_at_long_wavelengths": 0.052, "birefringence_at_589_nm": 0.057, "abbe_number": 34, "onset_of_direct_absorption_at_1_per_μm_eV": 4.22, "onset_above_band_gap_eV": 0.8, "onset_of_direct_absorption_at_10_per_μm_eV": 5.62, "direct_absorption_at_589_nm_per_μm": 0, "efficiency_of_an_ideal_solar_cell_0.5_μm_thick_by_direct_absorption_percent": 0.0}, "ground_state": {"method": "r²SCAN", "program": "dft", "energy_above_hull_meV_per_atom": 0, "magnetic_order": "none"}, "notes_on_the_results": {"notes": ["Every transition is moved up by 1.01 eV, which makes the least direct gap 3.42 eV, as in HSE06. That is also its band gap.", "The transition across r²SCAN's least direct gap, at the zone-boundary point k = (0.5, 0.5, 0), is forbidden or nearly so: its Kane energy 2|p|²/m is under 0.01 eV. The first transition at that point whose mean Kane energy is 1 eV or more lies 2.97 eV higher.", "Direct absorption that is under 1 per μm, but can still matter in a thick piece, begins at the least direct gap of 3.42 eV.", "Some polarisation reaches 1 per μm at 4.18 eV, and at 4.67 eV all of them do, a spread of 0.48 eV. By axis, it is first reached at 4.18 eV across c and 4.67 eV along c.", "Up to 10 eV, the mean ε₂, smoothed, has a peak of 5.1 at 7.8 eV."]}, "run_times": {"this_property": ["HSE06 single point (11 atoms, 64 k-points): 9.1 min on 16 vCPUs (Intel Xeon).", "r²SCAN single point with independent-particle optics, 2 runs (11 atoms, 100 k-points): 14 s (1 k-point for the optics, 43 empty bands) and 4.5 min (63 empty bands) on 4 vCPUs (Intel Xeon).", "Together these used 2.7 vCPU-hours."]}}